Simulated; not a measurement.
{"formula": "Li2Hf(BO3)2", "space_group": "P-3", "property": "orbital make-up of the electronic states", "method": {"name": "r²SCAN+rVV10, with Löwdin's projections of the states", "program": "our DFT code", "known_error": "In our tests on 61 crystals, our DFT code and VASP agreed within 0.05 eV on a centre and 1 point on a share nine times in ten, but another choice of orbitals often changes a share by 10 to 60% of itself, and typically moves a centre by 0.1 eV, or by 0.3 for an early metal's d and 0.7 for a metal's p."}, "notes": ["Our DFT code projects the states on free atoms' orbitals, made orthogonal by Löwdin's method, and our own script averages over energy, so counts and shares are approximate.", "A shell's centre is the mean energy of the middle 80% of its filled states, over all its element's atoms, and its marks are the means around their 10% and 90% points. Its count includes its share of the bonds, so a formally empty shell has one too.", "What a shell has below the lowest energy that is counted, as in the 2s bands of N, O and F, is left out, so its count can be short.", "Energies are from the valence-band top, and states are counted down to −12 eV. A shell may have gaps between its marks, so its centre is a mean and needn't be a level. Weight in a distant band can pull a mark far out, and the centre too.", "The shares of the highest filled and the lowest empty state are means over any states that are degenerate with them. Those within 0.3 eV can differ, since a flatter band nearby can outweigh that state.", "The rest of the states lies in shells that aren't named, such as most elements' outer s, or in no orbital, as between the atoms. Most metals' empty p shells aren't projected on, so their neighbours' counts and shares take in part of that weight.", "These states are calculated without spin–orbit coupling, which would split Hf 5d.", "The remaining notes are on the crystal's structure and ground state.", "The gap in r²SCAN+rVV10 is typically 20 to 30% too narrow, by our tests."], "values": {"filled_shells": {"Hf 5d": {"electrons_per_atom": 1.6, "centre_eV": -3.43, "lower_mark_eV": -5.9, "upper_mark_eV": -1.0}, "B 2p": {"electrons_per_atom": 1.1, "centre_eV": -4.19, "lower_mark_eV": -5.2, "upper_mark_eV": -2.7}, "O 2p": {"electrons_per_atom": 5.0, "centre_eV": -2.43, "lower_mark_eV": -5.4, "upper_mark_eV": -0.4}}, "shares_within_0.3_eV_of_the_valence_band_top_percent": {"O 2p": 96, "Hf 5d": 1, "the rest": 2}, "shares_within_0.3_eV_of_the_conduction_band_bottom_percent": {"Hf 5d": 73, "B 2p": 9, "O 2p": 9, "the rest": 9}, "shares_of_the_highest_filled_state_percent": {"O 2p": 98, "the rest": 2}, "shares_of_the_lowest_empty_state_percent": {"Hf 5d": 73, "B 2p": 11, "O 2p": 7, "the rest": 10}}, "structure": {"cell": {"a": 4.871, "c": 5.648}, "sites": [["Li", "2d", "1/3", "2/3", 0.3144], ["Hf", "1a", 0, 0, 0], ["B", "2d", "1/3", "2/3", 0.786], ["O", "6g", 0.063, 0.374, 0.7832]], "relaxed_in": "r²SCAN+rVV10", "starting_structure": "a calculated one from the Alexandria database"}, "ground_state": {"method": "r²SCAN+rVV10", "program": "our DFT code", "energy_above_hull_meV_per_atom": 98, "magnetic_order": "none"}, "run_times": {"this_property": ["Our DFT code, r²SCAN+rVV10 single point with density of states (11 atoms, 180 k-points, 1,690-point k-mesh for the density of states): 21 s on 16 vCPUs (Intel Xeon)."]}}